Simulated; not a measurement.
{"formula": "W2C", "space_group": "Pbcn", "property": "barrier to an atom's migration", "of": {"atom": "W", "mechanism": "vacancy", "path": "the easiest"}, "method": {"name": "r²SCAN in a supercell, on paths from nudged elastic bands in the learned potential PET-MAD", "program": "The DFT code, with UPET 0.3.1 and ASE 3.30 for the paths"}, "notes": ["The barrier is the least energy, above the lowest form of one isolated vacancy, at which the hops that were found join into an endless path. The energy to make the vacancy, its binding to other defects, and zero-point motion are left out.", "The supercell has 48 atoms and repeats every 9.3 Å, with the crystal's lattice held. The vacancy is neutral, since the crystal is a metal.", "The potential's own values and the size corrections come from structures that the learned potential PET-MAD relaxed and DFT didn't. The potential was trained on r²SCAN.", "Each energy has its own size correction, for the strain between the defect and its periodic copies, which the potential finds in a cell of 288 atoms.", "The limiting hop is that of DFT's path, and needn't be the one that sets the potential's own barrier.", "Fixed settings of the search for hops, unless a run says otherwise: BFGS relaxes the defect's forms to 0.015 eV/Å or for 150 steps, whichever comes first. A band starts with 5 to 9 images between its ends, and has springs of 1 eV/Å² and the improved tangent. FIRE moves it to 0.3 eV/Å or for 25 steps, and then, with its top image climbing and looser limits for the others, to 0.04 eV/Å or for 80 steps. A band that passes a resting place is split there. A top image that hasn't settled is then moved on its own, by BFGS. A hop is given up if its ends relax to other places, if over 0.12 eV/Å is left on its top image, or if an atom jumps over 2.2 Å between images. In a larger cell BFGS relaxes each form and saddle to 0.01 eV/Å or for 110 steps, with a saddle kept from moving along its band. Any band still running 120 minutes into the search is stopped, and so is any relaxation at 180 minutes.", "Fixed settings of DFT's correction of a hop: it takes up to 10 quasi-Newton steps, which start from the potential's force constants and move no atom over 0.2 Å. They end once the next is predicted to change the energy by under 0.02 eV, or 0.06 after the last that is allowed, and that change is added. A saddle whose first forces reach 0.15 eV/Å (rms) is also tested by a step off it, if any step is left.", "The values leave out spin–orbit coupling."], "caution": "Some of these results are doubtful; see the notes after them.", "values": {"barrier_eV": 2.69, "path_crosses_the_crystal": "in the ac plane", "hops_calculated_in_DFT": [{"between": "two W sites", "length_Å": 2.9, "direction": "in the ac plane", "saddle_above_the_lowest_form_eV": 2.62}, {"between": "two W sites", "length_Å": 2.94, "saddle_above_the_lowest_form_eV": 2.69}, {"between": "two W sites", "length_Å": 2.87, "saddle_above_the_lowest_form_eV": 3.16}], "neighbours_of_the_moving_atom": {"at_the_limiting_saddle": "2 C at 2.07 Å and 4 W at 2.54 to 2.86 Å", "nearest_other_atom_there": "C at 2.59 Å", "nearest_C_there_had_they_not_moved": "2.01 to 2.24 Å", "nearest_C_when_it_is_on_its_lattice_site": "3 at 2.11 Å"}, "size_correction_in_the_barrier_eV": -0.01, "by_the_learned_potential_alone": {"barrier_eV": 2.43, "energies_along_the_limiting_hop_without_size_correction_eV": [0.0, 0.82, 2.18, 2.54, 2.54, 1.48, 0.03], "limiting_hop_bows_by_Å": 0.5}}, "structure": {"cell": {"a": 4.716, "b": 6.079, "c": 5.207}, "sites": [["W", "8d", 0.244, 0.1232, 0.0811], ["C", "4c", 0, 0.3788, 0.25]], "relaxed_in": "r²SCAN", "starting_structure": "a calculated one from the Materials Project"}, "ground_state": {"method": "r²SCAN", "program": "dft", "energy_above_hull_meV_per_atom": 110, "magnetic_order": "none"}, "notes_on_the_results": {"notes": ["On the potential's vacancy and saddle, r²SCAN found forces of 0.27 eV/Å (rms). Relaxing them in r²SCAN moved atoms by up to 0.14 Å. That took 1 step for the vacancy and 7 steps for the saddle.", "Joining hops into one network in all three directions takes 3.16 eV, by a calculation that rests partly on structures which only the potential relaxed.", "In the supercell the potential has 2.44 eV for the saddle that limits its own easiest path, and on the same structures, with no atom moved, a second potential, PET-OMat, has 2.69 eV.", "The search follows a limited number of forms and hops, and can miss a lower path. Of 12 candidate hops, 6 were followed to a saddle."]}, "run_times": {"this_property": ["The learned potential PET-MAD, relaxations and nudged elastic bands for a vacancy's hops (47 atoms, at least 6 paths, minima and saddles relaxed again with 287 atoms): 3.7 min on 16 vCPUs (AMD EPYC).", "The learned potential PET-MAD, finite-difference Hessian to precondition DFT's steps, 4 runs (47 atoms): 39 to 44 s each on 4 vCPUs (AMD EPYC), summing to 2.8 min.", "r²SCAN single point, 16 runs (47 atoms, 96 k-points): 48 s to 1.8 min each on 16 vCPUs (AMD EPYC), summing to 20 min.", "Together these used 6.6 vCPU-hours."]}}